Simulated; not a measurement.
{"conductor": "W (bcc)", "boundary": "Σ15 (5-12)[11-2] symmetric tilt boundary", "disorientation_deg": 48.2, "series": ["The resistance of grain boundaries in W (bcc): symmetric tilt about [11-2]", "The resistance of the Σ15 (5-12)[11-2] symmetric tilt boundary in cubic conductors"], "method": "Landauer transmission at zero bias between two semi-infinite perfect crystals, from plane-wave PAW DFT in our DFT code, in r²SCAN, PBEsol, LAK (the meta-GGA of Lebeda, Aschebrock and Kümmel) and PBEsol+SOC (with spin–orbit coupling), all on one structure. The junction's potential comes from a slab of 84 atoms, with about 15 Å or more of each crystal, k-points that span 38 Å or more, a Gaussian smearing of 0.1 eV and no search for lower electronic states. Each crystal's potential comes from a bulk run of its own. The plane waves fade out smoothly around 330 eV in r²SCAN, 330 eV in PBEsol, 570 eV in LAK and 330 eV in PBEsol+SOC. The conductance per area, G, is averaged over the electrons' energies at 300 K, with the atoms at rest, and is summed over 1,152 inequivalent k-points in r²SCAN, which the program refined. With G₁ and G₂ the perfect crystals' ballistic conductances, the specific resistance is 1/G − (1/G₁ + 1/G₂)/2, a formula that takes the arriving electrons' directions to be randomised. 1 fΩ m² is 10⁻¹⁵ Ω m². In r²SCAN, PBEsol, LAK and PBEsol+SOC we left out the program's second self-consistent run, at 300 K and on refined k-points.", "structure_found_by": "The clean boundary is flat, ordered and at 0 K. 1,633 trials on interatomic potentials, ranked by the learned potential PET-MAD, proposed its forms. r²SCAN relaxed the best in a periodic bicrystal, whose boundaries are about 13 Å apart, and this is the lowest that ended soundly, or the simplest that ties with it. It was then set between two perfect crystals at r²SCAN's lattice, which were held at the offset of that bicrystal's grains, and r²SCAN relaxed the 19 Å between them again, in a slab with about 7 Å or more of each.", "tests": "On 15 ordered grain boundaries in 11 conductors, 25 Å of each crystal in the slab changed the resistance by at most 0.5%. Relaxing a region about 10 Å thicker around each of those boundaries changed its resistance by at most 2%. As a second code, SIESTA with TBtrans repeated 200 of our smaller ordered boundaries in PBEsol, on the same structures and by the same formula. Of those, 95 had a guest, and 183 were drawn at random. It gave no result on 2 more. Our DFT code's whole resistance differed from SIESTA's by a median 1.3%, and by at most 20%.", "lab_check": "This method missed its lab check. As a share of what measured polycrystals show for each boundary crossed, which is itself uncertain by up to twofold, the median resistance of clean coincidence boundaries was about 90% in Al, 20% in Cu and 20% in Ni. Against less certain measurements it was about 50% in Au and 80% in Mo. Aluminium's coherent twin resisted 9 times as much as in its one measurement, in each of two programs. Earlier studies by this method missed too, as real boundaries in bulk metals resisted more than the calculated ones.", "results": {"r²SCAN": {"specific_resistance_fOhm_m2": 1.36, "conductance_per_fOhm_m2": 0.397, "perfect_crystal's_ballistic_conductance_per_fOhm_m2": 0.86, "percent_of_channels_reflected": 53.8, "program's_estimate_of_the_k_sum's_error_in_the_conductance_percent": 0.6}, "PBEsol": {"specific_resistance_fOhm_m2": 1.27, "conductance_per_fOhm_m2": 0.4289, "perfect_crystal's_ballistic_conductance_per_fOhm_m2": 0.942, "percent_of_channels_reflected": 54.5, "program's_estimate_of_the_k_sum's_error_in_the_conductance_percent": 0.6}, "LAK": {"specific_resistance_fOhm_m2": 1.5, "conductance_per_fOhm_m2": 0.3544, "perfect_crystal's_ballistic_conductance_per_fOhm_m2": 0.754, "percent_of_channels_reflected": 53.0, "program's_estimate_of_the_k_sum's_error_in_the_conductance_percent": 0.7}, "PBEsol+SOC": {"specific_resistance_fOhm_m2": 1.48, "conductance_per_fOhm_m2": 0.3659, "perfect_crystal's_ballistic_conductance_per_fOhm_m2": 0.8, "percent_of_channels_reflected": 54.2, "program's_estimate_of_the_k_sum's_error_in_the_conductance_percent": 0.7}}, "range_across_methods_as_percent_of_their_mean": 16.1, "resistivity_that_one_such_boundary_across_a_line_every_10_nm_would_add_uOhm_cm": {"r²SCAN": 13.6, "PBEsol": 12.7, "LAK": 15.0, "PBEsol+SOC": 14.8}, "copper_calculated_likewise": {"boundary": "Σ5 (210)[001] symmetric tilt boundary", "specific_resistance_fOhm_m2": {"r²SCAN": 0.142, "PBEsol": 0.14, "LAK": 0.146}, "this_boundary's_over_that": {"r²SCAN": 9.6, "PBEsol": 9.1, "LAK": 10}}, "the_boundary": {"about": "In r²SCAN, for the clean boundary in the periodic bicrystal. A bond joins atoms within 3.83 Å. An atom is disturbed if its neighbours lie, as a root mean square, over a tenth of the shortest bond from their places in either grain.", "lattice_constants_A": [3.169, 3.169, 3.169], "energy_J_m2": 2.817, "excess_volume_A3_per_A2": 0.34, "repeat's_area_A2": 27.5, "the_boundary's_plane_is": "no mirror or glide plane", "disturbed_atoms_per_nm2": 29.1, "net_bonds_missing_per_nm2": 10.9, "shortest_distances_A": {"bicrystal": {"W–W": 2.5}, "bulk": {"W–W": 2.74}}}, "its_electrons": {"method": "r²SCAN", "percent_reflected_at_0.15_eV_below_the_Fermi_level_at_it_and_0.15_eV_above": [53, 54, 56], "least_and_most_Bader_charge_e": {"between_the_crystals": {"W": [-0.1, 0.12]}, "in_the_lower_crystal": {"W": 0.01}}}, "structure": {"repeat_in_the_plane_A": [[3.8812, 3.543, 0.0], [-3.8812, 3.543, 0.0]], "lower_crystal": {"fills_the_heights_below_A": 3.892, "vectors_A": [[3.8812, 3.543, 0.0], [-3.8812, 3.543, 0.0], [2.5875, 0.7086, 0.5786]], "atoms_A": [["W", 2.411, 3.036, 6.496]]}, "atoms_between_A": [["W", -0.177, 0.203, 4.178], ["W", -1.471, 4.455, 4.759], ["W", 1.117, 5.164, 5.337], ["W", -0.18, 2.329, 5.917], ["W", 2.408, 3.037, 6.49], ["W", -2.77, 3.749, 7.077], ["W", -0.179, 4.456, 7.651], ["W", -1.484, 1.621, 8.226], ["W", 1.118, 2.337, 8.806], ["W", -0.204, 6.576, 9.379], ["W", -1.462, 3.774, 9.96], ["W", 1.117, 4.419, 10.567], ["W", -0.154, 1.685, 11.04], ["W", 2.353, 2.314, 11.83], ["W", -2.833, 2.991, 12.091], ["W", -1.216, 1.123, 13.306], ["W", 0.039, 3.967, 13.55], ["W", -2.39, 3.415, 14.516], ["W", 2.772, 2.586, 14.886], ["W", 0.172, 1.961, 15.527], ["W", 1.459, 4.745, 16.085], ["W", -1.106, 4.067, 16.679], ["W", 0.159, 6.883, 17.268], ["W", 1.469, 2.635, 17.824], ["W", -1.125, 1.926, 18.401], ["W", 0.177, 4.76, 18.984], ["W", -2.413, 4.054, 19.558], ["W", 2.762, 3.345, 20.144], ["W", 0.178, 2.636, 20.718], ["W", 1.472, 5.471, 21.3], ["W", -1.115, 4.761, 21.879], ["W", 0.177, 0.509, 22.457]], "upper_crystal": {"fills_the_heights_above_A": 22.743, "vectors_A": [[-3.8812, -3.543, 0.0], [3.8812, -3.543, 0.0], [-2.5875, -0.7086, 0.5786]], "atoms_A": [["W", -2.411, 4.05, 19.561]]}}, "run_times": ["r²SCAN relaxation between two leads, in our DFT code (56 atoms): 16 s on one H100.", "r²SCAN transmission in our DFT code (84 atoms): 111 s on one H100.", "PBEsol transmission in our DFT code (84 atoms): 108 s on one H100.", "LAK transmission in our DFT code (84 atoms): 154 s on one H100.", "PBEsol+SOC transmission in our DFT code (84 atoms): 596 s on one H100."]}